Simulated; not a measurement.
{"material": "amorphous Al₄₁Hf₃₄Si₂₅ oxide", "nominal_atomic_percent": {"Al": 14.67, "Hf": 12.16, "O": 64.22, "Si": 8.94}, "how_its_cells_were_made": "The learned potential PET-MAD-S 1.6 cooled 6 melts of about 100 atoms (starting temperature 4100 to 4400 K) at 89 to 97 K/ps, with its pressure corrected to DFT's, to 45% of their starting temperature, and then to 300 K in a few ps. VASP, in r²SCAN+rVV10 without spin, then relaxed each glass's atoms and volume at 0 K. Springs kept the hot anions from pairing. So fast a quench leaves more disorder than a real glass has, and the composition may really crystallise or unmix.", "cells": 6, "density": {"method": "The volume that VASP's r²SCAN+rVV10 gave after the learned potential's quench.", "known_error": "It was 4% from the measured density (root mean square) in 45 oxide glasses and dense films.", "g_per_cm3": 5.21}, "thermal_conductivity": {"method": "Calculated by the harmonic theory of Allen and Feldman, in r²SCAN+rVV10 without spin, by our plane-wave PAW DFT code. That relaxed each cell's atoms again at its volume, to 0.003 eV/Å, and found its force constants by perturbation theory, at 500 eV and Γ. They were interpolated to 4×4×4 wavevectors, with the long-ranged forces of the Born charges. A mode's diffusivity sums its couplings to the others by the heat flux, and we gave that sum's delta function a Gaussian's standard deviation of 1.3 to 1.4 meV, which is four spacings of the lower half of the modes. The modes have Bose–Einstein statistics, and the structure is frozen at every temperature. Anharmonicity, the long free paths of sound waves, any electrons' heat and a film's interfaces are left out.", "known_error": "It usually reads low, and it failed its check on films. For about 55 bulk oxide glasses at room temperature, it gave a median 0.8 of the measured value, and 0.65 to 1.1 for eight in ten. About a quarter of those were measured as diffusivities, which we multiplied by our own heat capacities. For 19 oxide and nitride films the median was 0.8 too, but that range was 0.5 to 1.6, and it predicted the changes between one laboratory's films no better than assuming none. In–Zn and In–Ga–Zn oxides read 0.45 to 0.75, and no oxide of Hf or Zr could be checked. Other temperatures are nearly unchecked, and the cold values can be much lower still, as Si₃N₄'s was at 100 K.", "numerical_tests": "In tests on three to fourteen oxide cells each, other k-points, a higher cutoff or HSE06 moved the value at 300 K by under 2%. Twice the atoms moved Al₂O₃'s by 2%, and SiO₂'s by −1 ± 8%. VASP's force constants, with our own sum, agreed within 3% in two cells.", "at_300_k_w_per_m_k": 0.792, "its_standard_error_over_the_cells": 0.02, "by_cell_at_300_k_w_per_m_k": {"1": 0.74, "2": 0.792, "3": 0.863, "4": 0.835, "5": 0.773, "6": 0.746}, "thermal_diffusivity_at_300_k_mm2_per_s": 0.348, "by_temperature_w_per_m_k": {"100 K": 0.351, "150 K": 0.509, "200 K": 0.631, "250 K": 0.723, "300 K": 0.792, "400 K": 0.883, "500 K": 0.937, "600 K": 0.97}}, "minimum_thermal_conductivity": {"method": "Cahill and Pohl's formula, for comparison, with the speeds of sound from Voigt's averages of VASP's r²SCAN+rVV10 elastic constants. For those a learned potential proposed how the ions follow a strain.", "known_error": "For about 75 oxides and nitrides, the value at 300 K was a median 1.0 times the measured one, and 0.7 to 1.6 for eight in ten. Such cells' Young's moduli average about a fifth under the measured ones, so the speeds are probably a tenth low.", "longitudinal_and_transverse_speeds_km_per_s": [5.53, 3.05], "at_300_k_w_per_m_k": 1.1, "at_high_temperature_w_per_m_k": 1.2}, "thermodynamics": {"method": "Our harmonic sums over the same r²SCAN+rVV10 modes of our DFT code, at constant volume.", "known_error": "They weren't checked against measurements. They leave out anharmonicity, expansion, the glass transition and the configurational entropy.", "heat_capacity_j_per_g_k": {"100 K": 0.158, "150 K": 0.249, "200 K": 0.326, "250 K": 0.388, "300 K": 0.437, "400 K": 0.505, "500 K": 0.547, "600 K": 0.574}, "vibrational_entropy_at_300_k_j_per_k_and_mole_of_atoms": 16.1, "zero_point_energy_mev_per_atom": 86.0}, "vibrations": {"method": "Our sums over the same harmonic r²SCAN+rVV10 modes and Allen–Feldman diffusivities of our DFT code, with the cells pooled. A participation ratio is 1 where all atoms share a mode's energy equally.", "known_error": "They weren't checked against measurements. In four cells of various glasses, VASP's wavenumbers agreed within about 5 cm⁻¹ (root mean square). So small a cell describes the lowest band poorly, and overstates a localised mode's participation ratio.", "columns": ["per cent of the modes", "their mean diffusivity in mm²/s", "per cent of the conductivity at 300 K", "their mean participation ratio at Γ", "per cent of the infrared intensity at Γ, by the Born charges of every cell"], "by_wavenumber_per_cm": {"0 to 100": [6.4, 0.593, 16.2, 0.16, 0.7], "100 to 200": [13.9, 0.399, 22.8, 0.32, 2.8], "200 to 300": [14.0, 0.352, 18.8, 0.42, 6.1], "300 to 400": [13.2, 0.324, 14.7, 0.41, 9.5], "400 to 500": [12.5, 0.303, 11.2, 0.37, 14.2], "500 to 600": [10.4, 0.273, 7.0, 0.35, 13.5], "600 to 700": [8.5, 0.264, 4.5, 0.28, 13.3], "700 to 800": [6.4, 0.229, 2.4, 0.21, 10.0], "800 to 900": [5.5, 0.194, 1.3, 0.14, 9.7], "900 to 1000": [4.3, 0.141, 0.6, 0.11, 7.3], "1000 to 1100": [3.1, 0.14, 0.3, 0.07, 8.1], "1100 to 1200": [1.7, 0.159, 0.1, 0.04, 4.5], "1200 to 1300": [0.1, 0.032, 0.0, 0.02, 0.4]}}, "dielectric_response": {"method": "Perturbation theory in r²SCAN+rVV10 by our DFT code, on a shifted 2×2×2 mesh, with the ions' part from the harmonic modes at Γ. One soft mode can dominate that part in a cell, so these are medians over every cell.", "known_error": "These weren't themselves checked against measurements. In 356 oxide cells both constants were a median 2% above those of a method in VASP, whose static constant erred by about 25% against measured oxides. That one was 1.6 to 1.8 times too high for five of nine films with much La or Zr, and only 0.4 to 0.6 of the four highest measured constants, those of Nb₂O₅, SrTa₂O₆, LaLuO₃ and a bismuth borate.", "electronic_dielectric_constant": 3.15, "static_dielectric_constant": 10.7, "mean_born_charges_e": {"Al": 2.88, "Hf": 4.59, "O": -2.0, "Si": 3.39}}, "run_times": ["r²SCAN+rVV10 relaxation, perturbation theory with a field and Allen–Feldman sums in our DFT code, 6 runs (98 to 103 atoms): 425 to 564 s each on 16 vCPUs (AMD EPYC)."]}